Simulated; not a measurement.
{"formula": "K2IrBr4Cl2", "space_group": "C2/m", "property": "a calculation that gave no result", "of": {"calculation": "magnetocrystalline anisotropy", "settings": {"functional": "r2SCAN", "self-consistent": false}}, "method": {"name": "magnetocrystalline anisotropy, for the crystal as relaxed in r²SCAN+rVV10", "program": "dft"}, "notes": ["The remaining notes are on the crystal's structure and ground state.", "The ground state's two gaps alone don't show whether spin–orbit coupling has inverted the bands.", "Without a U, the gap in r²SCAN+rVV10 of a compound with moments on an open d shell can be several times too narrow.", "The magnetic orders were compared without spin–orbit coupling, which is strong on Ir, and can change which is lowest.", "r²SCAN+rVV10 can choose the wrong magnetic order, or give one to a crystal that really has none."], "caution": "The crystal's structure or ground state is in some doubt; see the notes after the results.", "structure": {"cell": {"a": 9.432, "b": 10.878, "c": 6.792, "beta": 134.12}, "sites": [["K", "4h", 0, 0.2341, 0.5], ["Ir", "2a", 0, 0, 0], ["Br", "4g", 0, 0.2304, 0], ["Br", "4i", 0.2996, 0, 0.4958], ["Cl", "4i", 0.194, 0, 0.9056]], "relaxed_in": "r²SCAN+rVV10", "starting_structure": "a calculated one, made by putting other elements into a structure from the Materials Project or the Crystallography Open Database and relaxing it with the learned potential PET-OMat"}, "ground_state": {"method": "r²SCAN+rVV10", "program": "dft", "energy_above_hull_meV_per_atom": 2, "magnetic_order": "antiferromagnetic", "kind_of_order_is_decided_in_this_method": false}, "notes_on_the_results": {"notes": ["The anisotropy is not settled, since second variation couldn't be solved, and self-consistent runs alone aren't made for an order of so low a symmetry. The finest k-mesh has 90 points, with a smearing of 0.1 eV.", "The remaining notes are on the crystal's structure and ground state.", "The magnetic order is undecided, since the lowest states are too close to rank with confidence.", "Against the structure on which the magnetic orders were first compared, the lowest one's relaxation strains the crystal by up to 6.2% and shifts atoms by up to 0.35 Å."]}, "run_times": {"this_calculation": ["r²SCAN single point with force-theorem magnetic anisotropy, stopped by an error (18 atoms, 90 k-points, spin-polarised): 3.3 min on 16 vCPUs (Intel Xeon).", "r²SCAN single point (18 atoms, 90 k-points, spin-polarised): 38 s on 16 vCPUs (Intel Xeon).", "pymatgen, Ewald sums of magnetic dipoles: 1 s on 4 vCPUs (AMD EPYC).", "Together these used 63 vCPU-minutes."]}}